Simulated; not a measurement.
{"formula": "InAsSe3", "space_group": "C2/m", "property": "point defect", "of": {"defect": "Se on In's site"}, "method": {"name": "HSE06 supercell at one k-point, with the atoms held where r²SCAN+rVV10 left them after a search in PBEsol, and corrected for its size", "program": "VASP 6.6.1, with our DFT code for the band gap and the permittivities, and pydefect 0.10.1 for the correction", "known_error": "This sort of defect wasn't checked systematically, but donors' levels deeper than 0.1 eV were 0.3 eV from measured ones on average, and anion vacancies' 0.5 eV; it binds localised holes less deeply than our study in r²SCAN, by up to 2 eV in the widest gaps."}, "notes": ["Only the nearest neighbours are listed, so longer bonds may be left out."], "caution": "Some of these results are doubtful; see the notes after them.", "values": {"host_band_gap_eV": 0.88, "stable_charges": [1, -1], "further_charges_may_be_stable": true, "transition_levels": [{"charges": "+1/-1", "above_valence_band_eV": 0.33, "below_conduction_band_eV": 0.55}]}, "structure": {"cell": {"a": 16.908, "b": 3.679, "c": 10.614, "beta": 117.26}, "sites": [["In", "4i", 0.1568, 0, 0.3894], ["As", "4i", 0.441, 0, 0.2337], ["Se", "4i", 0.1451, 0, 0.9233], ["Se", "4i", 0.3182, 0, 0.4097], ["Se", "4i", 0.4313, 0, 0.8148]], "relaxed_in": "r²SCAN+rVV10", "starting_structure": "a calculated one from the Alexandria database"}, "ground_state": {"method": "r²SCAN+rVV10", "program": "our DFT code", "energy_above_hull_meV_per_atom": 102, "magnetic_order": "none"}, "notes_on_the_results": {"notes": ["Charges from +3 to −1 were calculated, in a supercell of 50 atoms whose images lie 10.6 Å apart. There, at one mean-value k-point, away from Γ, VASP relaxed 18 defect structures with PBEsol, and then, with r²SCAN+rVV10, the best at each charge that the defect held. A relaxation stops, often at its first step in the second functional, once it is predicted to gain under 4 meV more in the first or 8 meV in the second, and that gain is counted. One that runs out of steps may have up to 50 meV left. The size correction (after Kumagai and Oba) uses a static permittivity of 5.8 to 12.4 by axis, from our DFT code's perturbation theory with r²SCAN. That functional gives this crystal a direct gap of only 0.45 eV, so the permittivity is a rough one, from a coarse k-mesh that avoids the points of high symmetry.", "VASP then ran HSE06 on four of the defect's structures and on the perfect cell, with the atoms held. Those are the states that were stable in r²SCAN or might become so, and the hybrid hasn't tested any other charge. The valence-band top is the perfect cell's highest level, moved by r²SCAN's step from its k-point to the true top, and the gap of 0.9 eV is HSE06's by our DFT code.", "As the Fermi level rises through the gap, the defect's charge goes from +1 to −1. (+1/−1) lies 0.33 eV above the valence-band top and 0.55 eV below the conduction-band bottom. It takes more than one electron at once, but there the charge 0 lies 0.01 eV higher, so near that a negative U isn't shown.", "Counting from the valence-band top, the study from r²SCAN+rVV10's energies, in the same gap, has (+1/0) unsettled at 0.07 eV; (0/−1) at 0.35 eV. That study's energy at a charge of 0 isn't plain r²SCAN's, whose self-interaction tends to spread a carrier. The trapped hole's energy is taken from its orbital, as calculated in the same structure without that carrier.", "At a charge of +1, it has 5 Se at 2.36 to 2.75 Å, where In had 5 Se at 2.64 to 2.71 Å, and lies 0.4 Å off the site, and one Se atom has moved 0.7 Å towards the defect's site. At a charge of −1, it has 4 Se at 2.58 to 2.70 Å, where In had 5 Se at 2.64 to 2.71 Å (of which 1 Se is now 4.02 Å away), and lies 0.5 Å off the site, and one Se atom has moved 1.0 Å away from the defect's site.", "With self-interaction taken out, the study in r²SCAN traps a hole 0.35 eV from the valence-band top, at a charge of 0. Methods can differ by half an eV or more on such a carrier, even on one structure.", "The remaining notes are on the crystal's structure and ground state.", "In r²SCAN+rVV10, a gap as narrow as this crystal's is often half the real one, or less."]}, "run_times": {"this_property": ["Our DFT code, r²SCAN single point, 2 runs (10 atoms): 11 s (36 k-points) and 21 s (144 k-points) on 4 vCPUs (AMD EPYC).", "Our DFT code, r²SCAN single point with band energies, 2 runs (10 atoms, 81 k-points): 9 s (bands at 52 k-points) and 15 s (bands at 132 k-points) on 16 vCPUs (AMD EPYC).", "Our DFT code, r²SCAN single point with band energies, 3 runs (10 atoms, 81 k-points, bands at 10 k-points): 13 to 17 s each on 4 vCPUs (AMD EPYC), summing to 44 s.", "Our DFT code, HSE06 single point with band energies (10 atoms, 81 k-points, bands at 8 k-points): 4.2 min on 16 vCPUs (AMD EPYC).", "Our DFT code, r²SCAN single point with band energies (10 atoms, 81 k-points, bands at 4 k-points): 19 s on 4 vCPUs (Intel Xeon).", "Our DFT code, r²SCAN DFPT permittivity and Born charges with their ground state (10 atoms, 36 k-points): 2.7 min on 16 vCPUs (AMD EPYC).", "Our DFT code, r²SCAN DFPT Γ-point phonons with their ground state (10 atoms, 36 k-points): 16 min on 16 vCPUs (Intel Xeon).", "pydefect, finite-size charge corrections, 25 runs: 3 to 4 s each on 4 vCPUs (AMD EPYC), summing to 79 s.", "Its runs, timed or not, include those on the perfect crystal, and the semilocal search for the defect's structures."]}}